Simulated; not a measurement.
{"formula": "WCr", "space_group": "Imma", "property": "magnetic moments under pressure", "method": {"name": "r²SCAN, from cells of slightly less and more volume with the shape and atoms relaxed, at 0 K", "program": "dft", "known_error": "In our tests of r²SCAN on three strongly magnetic metals, the net moment's fall with pressure was within 12% of the measured one in two of them, but three times too small in YFe₂, and in 29 crystals whose d ln m/d ln V was 1 or more, another meta-GGA found no magnetic order in half, and typically differed by a factor of two in the rest."}, "notes": ["r²SCAN can give V, Cr or Mn moments that are too large, or that the real metal lacks, and may then make it far too soft. In one test, on ten metals in which a third or more of the atoms were of those elements and had at least 1 μB, three bulk moduli were 24 to 43% below the measured ones, and the rest within 18%.", "The values leave out spin–orbit coupling.", "The remaining notes are on the crystal's structure and ground state.", "r²SCAN puts the magnetic metals Cr, Fe and Co too low in energy beside many of their compounds, so one that has been made can seem unstable, most of all where that element is among its competing phases.", "r²SCAN can give a metal moments that are too large, or that the real one lacks, and can choose the wrong order."], "caution": "The crystal's structure or ground state is in some doubt; see the notes after the results.", "structure": {"cell": {"a": 3.036, "b": 4.277, "c": 8.588}, "sites": [["W", "4e", 0, 0.25, 0.1234], ["Cr", "4e", 0, 0.25, 0.625]], "relaxed_in": "r²SCAN", "starting_structure": "a calculated one from the Alexandria database"}, "values": {"log_moment_slope_with_log_volume": 6.79, "hydrostatic_bulk_modulus_GPa": 227}, "ground_state": {"method": "r²SCAN", "program": "dft", "energy_above_hull_meV_per_atom": 183, "magnetic_order": "antiferromagnetic"}, "notes_on_the_results": {"notes": ["With 2% less and more volume (steps of 0.02 in ln V), and the shape and atoms relaxed, in the same magnetic order, the pressure changes by +4.82 and −4.27 GPa, which is a bulk modulus of 227 GPa. Each 1% of volume changes a by 0.34%, b by 0.33% and c by 0.33%.", "The integral of the spin density's size, which is 0.87 μB per atom, changes by −13.65% when squeezed and by +13.52% when stretched, so d ln m/d ln V is 6.79.", "The remaining notes are on the crystal's structure and ground state.", "Another structure of this formula, one from Alexandria in space group Pm-3m, lies 39 meV per atom below the crystal."]}, "run_times": {"this_property": ["r²SCAN relaxation in a fixed cell, 8 runs (8 atoms, 800 k-points, spin-polarised): from 12 s (1 step) to 29 s (3 steps) on 16 vCPUs (Intel Xeon), summing to 2.7 min."]}}